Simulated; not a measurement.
{"film": "IrSi", "face": "IrSi(011)", "precursor": "IrCl3", "co_reactants": ["SiHCl3", "H2"], "about": "A calculated cycle of thermal atomic layer deposition (ALD), in growth on one face of the film itself, so it says nothing of nucleation on another material. Its values are calculated, and use a measurement only where they say so. The precursor and the process may never have been tried, and volatility wasn't calculated. * marks an adsorbed species, (g) a gas and (s) a solid. Formulas show which atoms are joined, and no multiple bonds.", "caveat": "In rev-vdW-DF2's tests of this slab with Cl, CO and an adatom, a finer k-mesh than the energies' moved an energy of adsorption by up to 0.03 eV (1.6%), and more held layers by 0.07 eV (4.1%), where the percentages are of those energies' mean size.", "series": ["Thermal ALD on IrSi(011) with SiHCl3 and then H2, in which the metal's precursor changes", "Thermal ALD on IrSi(011) from IrCl3, in which the co-reactant changes", "Thermal ALD from IrCl3 and SiHCl3 and then H2, in which the film or its face changes"], "conditions": "IrCl3 at 10 Pa for 2 s, then SiHCl3 at 100 Pa for 10 s, then H2 at 100 Pa for 10 s, each followed by 5 s in vacuum. Single IrCl3 units are in equilibrium with larger molecules, which are taken to land as such units with no barrier.", "method": {"slab": "The slab was cut from the crystal at rev-vdW-DF2's lattice (a = 5.556, b = 3.295, c = 6.265 Å), and is 7.4 Å thick, with its lowest 50% of atoms held and Si outermost. In rev-vdW-DF2 it had the lowest surface energy, by only 1 to 3%, of 38 endings of 9 low-index faces that aren't polar, each in its smallest cell, at chemical potentials midway between those of the film's equilibria with its two neighbouring solids.", "dft": "Plane-wave PAW DFT in our DFT code. Each adsorbed fragment and each step was calculated alone on a slab about 11 to 14 Å wide. Learned potentials proposed poses and paths, and rev-vdW-DF2 gave the structures and the adsorbates' harmonic vibrations. r²SCAN+rVV10, optB88-vdW and RPBE are single points on those. optB88-vdW is close kin to rev-vdW-DF2, so their agreement shows little. RPBE has no dispersion, and can leave a molecule unbound on those structures, which acts as a false barrier to its landing, so its kinetics means little for bulky precursors.", "network": "The steps were listed by rule: the loss of each ligand, the scissions of small fragments, chosen transfers of H and of ligands, and the ways to volatile products. A step outside that list may be faster. A metal complex or silane that any of our cycles doses is taken only in the pose in which it lands, even where a step makes it on the face. Some have a form that is lower by 0.2 to about 2 eV, so such a step can be far too slow.", "rates": "Harmonic transition-state theory, on the adsorbates' own modes less a saddle's lowest, with those under 50 cm⁻¹ raised to that, and ideal gases with their full entropy. There's no tunnelling, and equivalent paths count once. Diffusion and a molecule's landing in its adsorbed state are assumed to have no barrier. An atom joins or leaves a solid, with no barrier, as a bare adatom. On a flat face a lone one usually lies well above the solid, so the last ligand may leave more easily at a real step or island. A metal atom can also do so with one of the face's O, as at a kink, and in a further run with one halogen. Either can give etching, which may or may not be real. Where DFT's layers of a compound film's own elements, or of Al or Zn, gather into islands, atoms also pass straight between those and the solids, which can speed etching as well as growth, though a step's values are a lone adatom's. Other atoms first have to leave theirs.", "simulation": "Our own mean-field rate equations, with 15 sites a nm² and nothing fitted to measurements, ran from the clean face for up to 100 cycles. Residues can go on building up for thousands, so even a growth that isn't marked as still changing may later fall, or stop. By-products never return, one with a metal, Si or B but no C or H leaves no faster than its vapour pressure in that functional allows (where it isn't also a reactant, and the calculated solids and 100 Pa of O2 can make it up; RPBE's is often many powers of ten above the others', and can give false etching), and the face keeps its structure. In a cycle, residues stay on top and block the face, and a solid that their chemical potentials favour is only noted. The precursor was also run by itself, on the steps that all its cycles on this face share, and once more with its metal's carbides, nitrides, oxides and phosphides free to grow and one atomic layer of the film within reach. Any carbon of its own can also become graphite, with no barrier, in a third such run, and in no other. In those three its own O, and its N except on a nitride, are crowded as its other fragments are. No other solid has a surface of its own, so the model can miss the growth of an oxide that ends a real window. The cycles ended sooner only where they repeated exactly, or were very slow to integrate. Any others are marked as still changing if their deposit varied by over 5% plus 0.005 atoms a nm² in the last 30, unless they swing. A swing's mean can depend on the time steps. The metal and each calculated compound of the film's two elements can grow, with no barrier to nucleation or to mixing, though a bare metal atom reaches a compound only through its pure solid, and one atomic layer of the earlier film can react in each cycle, or in the whole of a reactant's run by itself. Many windows rest on that depth. Si or B that nothing takes up stays adsorbed, so its dose limits itself by assumption. Bare foreign adatoms that are under 1e-20 a site name no solid, unless the face also holds islands of them, or bare carbon chains.", "crowding": "A fragment's binding weakens as in DFT's layers of it, or of one with the same two or more atoms other than H, and steeply beyond the densest, which a small cell can make too sharp for a large ligand. Any other, and NH3, is raised by the layer's spreading pressure times its van der Waals footprint, and if it's volatile by at most its binding. Any attraction in DFT's layers is left out, unless single atoms gather into islands. A gas with a calculated vapour pressure counts as volatile above 1e-4 Pa, a sharp switch that can itself start or stop the growth. Only this cycle's own layers lend their curves, so another cycle on this face may crowd the same fragment differently. A molecule that may lie on top of the layer takes almost no room, so one that evaporates slowly can pile up past a layer. A metal complex's saddle is raised as its reactants are, and any other by the mean of its two sides. There are no hydrogen bonds between unlike species, so NH3 and H2O are hindered too much. In 5678 of our rev-vdW-DF2 calculations of a fragment or a saddle in a layer of another, made after this rule was chosen, the mean rise was 0.52 eV, and 0.80 eV by this rule, whose mean error was 0.50 eV (77% of the rises' mean size). 40% of those layers were of O, CO, Cl or F, and 75% on pure metals. A full layer can jam, since a step's products need their whole size in it, which can give a false lack of growth. Growth can be very sensitive to those sizes: making one residue 7% smaller cut one cycle's a hundredfold, and giving fragments that differ only in H their own sizes, in place of one, moved some onsets by over 200 K, in several functionals alike. The model also assumes that H crowds only H, that bare metal atoms crowd only each other, that a co-reactant's own O, N, halogen, Si, B, Al or Zn species crowd only each other (but for O beside a halide or oxide precursor), and that all the rest crowd each other. In DFT's layers those groups do crowd each other. The assumption stands in for a real layer's defects and for reactions on top of it, so the groups' amounts can add up to more than a real face holds. One further run has a single group."}, "checks_against_measurements": ["This model missed our pass mark against published processes (70% of each outcome right, and temperatures within 50 K, better than guessing their median and 75% in order). So did an earlier version, whose cases guided its changes. It ran at its own doses, on flat faces, and is fitted to no case, but wasn't built blind to any. Growth counted, self-limited or not, at any temperature that the paper tried, unless one foreign solid stayed favoured. The figures are rev-vdW-DF2's. Its new cases are too few for a pass. Of 6 processes that grew the metal, it grew it in 3, but all of those are just old cases with one more dose. In 6 that grew an oxide or a nitride, it grew no metal, but nothing else either. For 7 precursors, its temperatures of decomposition were a mean 219 K from the published ones (42% of the absolute temperature; +162 K with its sign), or 120 K (23%; +40 K) if their carbon can become graphite, against 85 K for guessing their median. Many of the published ones are only upper bounds, and one is disputed. On the old cases, which are no test of the changes, it grew the metal in 19 of the 24 that did (RPBE in 4, and rev-vdW-DF2 in 2 if every adsorbate crowds every other), and wrongly in 3 of the 11 that didn't. It was off by 78 K (16%; +58 K) in 18 lowest reported temperatures of growth, against 47 K for guessing, and by 267 K (50%; +255 K) in 8 of decomposition, or 126 K (24%; +37 K) with graphite, against 86 K. Temperatures outside 50 to 650 °C count as those ends, and without graphite 9 of the 15 precursors didn't decompose below 650 °C. Most of the processes that grew the metal burn the ligands of Ru, Rh or Ir, and none confirms the model's growth from a chloride, or of a silicide or an aluminide.", "Against the tabulated enthalpies of 26 whole reactions of 12 precursors (halides, carbonyls and RuO₄), for each molecule of precursor, the mean absolute error was 1.57 eV (47% of the mean size) in rev-vdW-DF2, 1.59 (47%) in r²SCAN+rVV10, 1.94 (57%) in optB88-vdW and 1.76 (52%) in RPBE. Every one was too far uphill in every method, so the methods' spread doesn't show this error. VASP repeated three of them in all but RPBE, and was a further 0.05 to 0.36 eV uphill (2% to 13% of the error). In rev-vdW-DF2, 93 differences between them of over 0.3 eV (5.1 on average) were 15% off, and 95% had the right sign. So rev-vdW-DF2 missed our pass mark (0.5 eV and 15%). For 3 that burn two precursors' ligands, the mean absolute error was 5.53 eV (8.9% of the mean size) in rev-vdW-DF2, 4.46 (7.1%) in r²SCAN+rVV10, 5.67 (9.1%) in optB88-vdW and 4.88 (7.8%) in RPBE. So rev-vdW-DF2 missed our pass mark (the same).", "Against 15 barriers of small molecules on Ru, Rh, Ir and NiAl, derived from measurements (three are those of functionals that match molecular beams, one of them RPBE), the mean absolute error was 0.41 eV (46% of the mean size) in rev-vdW-DF2, 0.50 (55%) in r²SCAN+rVV10, 0.35 (39%) in optB88-vdW and 0.16 (18%) in RPBE. On average rev-vdW-DF2 put the 7 from the gas 0.56 eV (77%) too low, the 5 splittings on the surface 0.29 eV (31%) too low and the 3 recombinations 0.28 eV (22%) too high. In rev-vdW-DF2, 29 differences between them of over 0.2 eV (0.87 on average) were 58% off, and 86% had the right sign. So rev-vdW-DF2 missed our pass mark (0.2 eV and 25%, with differences under 50% off and 85% right in sign). RPBE met it. Trends between faces are barely tested. No measured case had a halogen, a precursor or a large ligand, or was on Mo or a silicide.", "Against 9 binding energies of H, O and small molecules on Ru, Rh and Ir, derived from measurements, the mean absolute error was 0.33 eV (29% of the mean size) in rev-vdW-DF2, 0.49 (43%) in r²SCAN+rVV10, 0.33 (29%) in optB88-vdW and 0.29 (25%) in RPBE. In rev-vdW-DF2, all of them were too strong. RPBE's error is mostly that of NH₃ and two alkanes, which it binds too weakly or not at all. In rev-vdW-DF2, 7 differences between them of over 0.2 eV (0.61 on average) were 25% off, and 100% had the right sign. So rev-vdW-DF2 missed our pass mark (0.2 eV and 25%, with differences under 50% off and 85% right in sign). Trends between faces are barely tested. No measured case had a halogen, a precursor or a large ligand, or was on Mo or a compound."], "this_network": {"fragments": 24, "steps": {"with a saddle": 23, "with no saddle on their lowest proposed path": 7, "with an estimated top": 2, "dropped, since a fragment of theirs falls apart by itself": 1}, "layers": 7}, "how_steps_are_given": "Each functional's list is the reaction energy and the barrier (electronic, in eV), and log10 of the rate constant per second at 200, 300 and 400 °C. All are for the bare face, and count from reactants that lie apart, so crowding changes them. A rate is the constant times each reactant's coverage, and a landing's is for one site at its dose's pressure. The bonds and the prefactor are rev-vdW-DF2's, and the prefactor goes with the electronic barrier at 300 °C. The lists of fastest steps rank only scissions, chosen transfers and desorption, and not additions or most other reverse steps, which may be faster.", "cycle": {"simulation": "rev-vdW-DF2's at 125 °C", "outcome": "self-limited growth, off the film's composition", "its last cycle's balance for each Ir atom, to two figures, without traces but with side reactions, which an endless supply of gas can make huge": "0.5 [IrCl3]2(g) + 1.5 H2(g) → Ir(s) + 3 HCl(g)", "route": "One closed route along that cycle's net flows, for one unit of Ir. Others run beside it, so its net reaction needn't be the balance. On balance this route takes up no SiHCl3.", "net": {"reaction": "1/2 [IrCl3]2(g) + 3/2 H2(g) → Ir(s) + 3 HCl(g)", "electronic energy, and free energy at 200, 300 and 400 °C with each gas at 1 bar, in eV": {"rev-vdW-DF2": [-1.91, -2.6, -2.74, -2.89], "r²SCAN+rVV10": [-2.02, -2.71, -2.85, -2.99], "optB88-vdW": [-1.69, -2.38, -2.52, -2.66], "RPBE": [-1.82, -2.52, -2.66, -2.8]}, "agreement": "The functionals agree on the sign at 300 °C, where they differ by up to 0.33 eV, or 12% of its mean size.", "by_other_methods": {"about": "Enthalpy at 298 K, partly from measurement. The gases and the solid's free atoms are in each method, in Gaussians, with rev-vdW-DF2's vibrations. The atoms condense by their elements' measured enthalpies of sublimation (CRC Handbook, 2000), and a compound forms from its elements in rev-vdW-DF2. It has no spin–orbit coupling, whose lowering of a heavy atom would put deposition further downhill. No rate or simulation uses it. Against the tabulated enthalpies of 12 reductions of gaseous halides and oxides by H₂, the mean absolute error was 0.46 eV (20% of the mean size) in ωB97M-V, 0.55 (23%) in ωB97M(2) and 0.35 (15%) in CCSD(T). So ωB97M-V missed our pass mark (0.5 eV and 15%). On the 26 reactions by which the slabs' methods were checked, the mean absolute error was 0.72 eV (21% of the mean size) in ωB97M-V, 0.85 (25%) in ωB97M(2) and 0.32 (9.4%) in CCSD(T). On the 3 that burn ligands, the mean absolute error was 1.68 eV (2.7% of the mean size) in ωB97M-V, 1.68 (2.7%) in ωB97M(2) and 0.32 (2.1%) in CCSD(T) (on the 1 that gave a value). No scored case had Rh or Ir.", "enthalpy_at_25_°C_eV": {"ωB97M-V": -2.5, "ωB97M(2)": -1.93}}}, "doses": [{"dose": "IrCl3", "sum": "1/2 [IrCl3]2(g) + 3 H* → Ir(s) + 3 HCl(g)", "steps": [{"step": "[IrCl3]2(g) → 2 IrCl3*", "times": "1/2", "rev-vdW-DF2": [-6.7, 0.0, 3.5, 3.5, 3.4], "r²SCAN+rVV10": [-7.36, 0.0, 3.5, 3.5, 3.4], "optB88-vdW": [-6.68, 0.0, 3.5, 3.5, 3.4], "RPBE": [-4.69, 0.0, 3.5, 3.4, 2.8]}, {"step": "IrCl3* → IrCl2* + Cl*", "note": "Its lowest proposed path had no saddle. Any further barrier is the height of a pose on that path over the lowest one. In DFT further bonds parted beyond its top.", "rev-vdW-DF2": [-0.97, 0.0, 13.0, 13.1, 13.1], "r²SCAN+rVV10": [-1.05, 0.0, 13.0, 13.1, 13.1], "optB88-vdW": [-0.88, 0.0, 13.0, 13.1, 13.1], "RPBE": [-1.03, 0.0, 13.0, 13.1, 13.1], "log10_prefactor": 13.1}, {"step": "IrCl2* → IrCl* + Cl*", "rev-vdW-DF2": [-0.54, 0.02, 12.3, 12.4, 12.4], "r²SCAN+rVV10": [-0.59, 0.09, 11.6, 11.7, 11.9], "optB88-vdW": [-0.61, 0.0, 12.9, 12.8, 12.8], "RPBE": [-0.64, 0.0, 12.6, 12.5, 12.5], "bonds_at_the_saddle": "Ir–Cl 2.59 Å", "log10_prefactor": 12.5}, {"step": "IrCl* → Ir* + Cl*", "rev-vdW-DF2": [0.05, 0.32, 8.8, 9.4, 9.8], "r²SCAN+rVV10": [0.04, 0.36, 8.3, 9.0, 9.5], "optB88-vdW": [0.03, 0.34, 8.6, 9.3, 9.7], "RPBE": [-0.02, 0.36, 8.4, 9.1, 9.5], "bonds_at_the_saddle": "Ir–Cl 2.75 Å", "log10_prefactor": 12.2}, {"step": "Cl* + H* → HCl*", "times": "3", "rev-vdW-DF2": [1.39, 1.47, -1.6, 1.0, 2.8], "r²SCAN+rVV10": [1.67, 1.75, -4.6, -1.4, 0.7], "optB88-vdW": [1.33, 1.43, -1.2, 1.3, 3.1], "RPBE": [1.32, 1.55, -2.4, 0.3, 2.2], "bonds_at_the_saddle": "Cl–H 1.55 Å", "log10_prefactor": 13.9}, {"step": "HCl* → HCl(g)", "times": "3", "rev-vdW-DF2": [0.34, 0.34, 10.9, 11.4, 11.7], "r²SCAN+rVV10": [0.39, 0.39, 10.3, 10.9, 11.4], "optB88-vdW": [0.36, 0.36, 10.6, 11.2, 11.6], "RPBE": [0.0, 0.0, 13.0, 13.1, 13.1], "log10_prefactor": 14.4}, {"step": "Ir* → Ir(s)", "reaction_energy_eV": {"rev-vdW-DF2": -1.2, "r²SCAN+rVV10": -1.33, "optB88-vdW": -1.1, "RPBE": -1.08}}]}, {"dose": "H2", "sum": "3/2 H2(g) → 3 H*", "steps": [{"step": "H2(g) → H2*", "times": "3/2", "rev-vdW-DF2": [-0.06, 0.0, 5.8, 5.7, 5.7], "r²SCAN+rVV10": [-0.07, 0.0, 5.8, 5.7, 5.7], "optB88-vdW": [-0.07, 0.0, 5.8, 5.7, 5.7], "RPBE": [0.02, 0.02, 5.8, 5.7, 5.7]}, {"step": "H2* → 2 H*", "times": "3/2", "rev-vdW-DF2": [-0.66, 0.42, 6.4, 7.2, 7.7], "r²SCAN+rVV10": [-0.99, 0.4, 6.6, 7.3, 7.8], "optB88-vdW": [-0.51, 0.43, 6.4, 7.1, 7.7], "RPBE": [-0.48, 0.53, 5.3, 6.2, 6.9], "bonds_at_the_saddle": "H–H 0.79 Å", "log10_prefactor": 10.9}]}]}, "competing_reactions": {"fastest_steps_of_each_reactant_and_ligand": {"IrCl3*": [{"step": "IrCl3* → IrCl2* + Cl*", "values": "as above"}, {"step": "IrCl3* + Si* → IrCl2* + SiCl*", "rev-vdW-DF2": [-0.76, 0.33, 9.3, 9.9, 10.3], "r²SCAN+rVV10": [-0.81, 0.46, 8.0, 8.8, 9.4], "optB88-vdW": [-0.68, 0.26, 10.0, 10.5, 10.9], "RPBE": [-0.9, 0.1, 11.7, 11.9, 12.1], "bonds_at_the_saddle": "Ir–Cl 2.33 Å, Cl–Si 3.13 Å", "log10_prefactor": 12.8}, {"step": "IrCl3* + H* → IrCl2* + HCl*", "rev-vdW-DF2": [0.42, 1.06, 3.0, 4.9, 6.2], "r²SCAN+rVV10": [0.62, 1.25, 1.0, 3.2, 4.8], "optB88-vdW": [0.45, 1.06, 3.0, 4.9, 6.2], "RPBE": [0.3, 0.89, 4.8, 6.4, 7.4], "bonds_at_the_saddle": "Ir–Cl 3.68 Å, Cl–H 1.49 Å", "log10_prefactor": 14.2}, {"step": "IrCl3* → IrCl3(g)", "rev-vdW-DF2": [4.75, 4.75, -31.7, -23.1, -17.0], "r²SCAN+rVV10": [4.98, 4.98, -34.2, -25.1, -18.8], "optB88-vdW": [4.71, 4.71, -31.3, -22.7, -16.7], "RPBE": [3.36, 3.36, -16.8, -10.8, -6.6], "log10_prefactor": 18.7}], "SiHCl3*": [{"step": "SiHCl3* → SiHCl3(g)", "rev-vdW-DF2": [0.47, 0.47, 11.3, 12.0, 12.5], "r²SCAN+rVV10": [0.54, 0.54, 10.6, 11.4, 12.0], "optB88-vdW": [0.55, 0.55, 10.5, 11.4, 12.0], "RPBE": [-0.25, 0.0, 13.0, 13.1, 13.1], "log10_prefactor": 16.2}, {"step": "SiHCl3* → SiCl3* + H*", "rev-vdW-DF2": [-1.4, 0.04, 11.7, 11.7, 11.8], "r²SCAN+rVV10": [-1.67, 0.02, 11.9, 11.9, 11.9], "optB88-vdW": [-1.21, 0.09, 11.2, 11.3, 11.4], "RPBE": [-1.03, 0.15, 10.5, 10.8, 11.0], "bonds_at_the_saddle": "Si–H 1.56 Å", "log10_prefactor": 12.1}, {"step": "SiHCl3* → SiHCl2* + Cl*", "note": "Its top isn't a converged saddle, but is held where a learned potential's was.", "rev-vdW-DF2": [-1.78, 0.12, 10.8, 11.0, 11.2], "r²SCAN+rVV10": [-2.07, 0.1, 11.0, 11.2, 11.3], "optB88-vdW": [-1.59, 0.15, 10.4, 10.7, 10.9], "RPBE": [-1.5, 0.17, 10.3, 10.6, 10.8], "log10_prefactor": 12.1}], "H2*": [{"step": "H2* → H2(g)", "rev-vdW-DF2": [0.06, 0.06, 11.8, 11.7, 11.6], "r²SCAN+rVV10": [0.07, 0.07, 11.6, 11.6, 11.5], "optB88-vdW": [0.07, 0.07, 11.7, 11.6, 11.6], "RPBE": [-0.02, 0.0, 12.6, 12.4, 12.2], "log10_prefactor": 12.2}, {"step": "H2* → 2 H*", "values": "as above"}, {"step": "H2* + Cl* → HCl* + H*", "rev-vdW-DF2": [0.73, 0.94, 0.3, 1.9, 3.0], "r²SCAN+rVV10": [0.68, 0.92, 0.5, 2.1, 3.2], "optB88-vdW": [0.82, 1.02, -0.5, 1.2, 2.4], "RPBE": [0.84, 1.05, -0.8, 1.0, 2.2], "bonds_at_the_saddle": "H–H 1.14 Å, H–Cl 1.49 Å", "log10_prefactor": 10.2}]}, "the_precursor_alone": {"about": "One dose and purge of the precursor on the clean face at 400 °C, in rev-vdW-DF2's simulation.", "gases_given_off_less_taken_up_per_nm2": {"Cl2(g)": 6300, "[IrCl3]2(g)": -2000, "IrCl3(g)": -230, "SiCl4(g)": 4.7, "SiCl2(g)": 0.33, "Cl(g)": 0.045}, "left_on_each_nm2": {"Cl*": 9.1, "SiCl3*": 2.5}, "doubt": "For its gases to leave at 400 °C, the model's crowding has to weaken their binding: Cl2's by at least 2.2 eV. On a real face they may stay, or react in another way.", "one_of_its_routes": "[IrCl3]2(g) → 2 Ir(s) + 3 Cl2(g)", "steps": [{"step": "[IrCl3]2(g) → 2 IrCl3*", "values": "as above"}, {"step": "IrCl3* → IrCl2* + Cl*", "times": "2", "values": "as above"}, {"step": "IrCl2* → IrCl* + Cl*", "times": "2", "values": "as above"}, {"step": "IrCl* → Ir* + Cl*", "times": "2", "values": "as above"}, {"step": "2 Cl* → Cl2(g)", "times": "3", "note": "No minimum was found for Cl2*, whose pieces stand for it.", "rev-vdW-DF2": [4.46, 4.46, -31.6, -23.4, -17.8], "r²SCAN+rVV10": [4.99, 4.99, -37.2, -28.1, -21.7], "optB88-vdW": [4.48, 4.48, -31.8, -23.6, -17.9], "RPBE": [4.0, 4.0, -26.7, -19.4, -14.3], "log10_prefactor": 15.8}, {"step": "Ir* → Ir(s)", "times": "2", "values": "as above"}]}, "by_thermodynamics": {"about": "Each reactant's most favourable overall reaction by itself or with the film, whatever its rate, among the calculated solids and this network's gases, by rev-vdW-DF2's free energy at 300 °C.", "IrCl3": {"reaction": "13/4 IrSi(s) + [IrCl3]2(g) → 7/4 Ir3Si(s) + 3/2 SiCl4(g)", "electronic energy, and free energy at 200, 300 and 400 °C with each gas at 1 bar, in eV": {"rev-vdW-DF2": [-6.46, -6.62, -6.64, -6.67], "r²SCAN+rVV10": [-6.82, -6.98, -7.01, -7.03], "optB88-vdW": [-6.25, -6.4, -6.43, -6.46], "RPBE": [-6.01, -6.16, -6.19, -6.21]}, "agreement": "The functionals agree on the sign at 300 °C, where they differ by up to 0.82 eV, or 12% of its mean size."}, "SiHCl3": {"reaction": "IrSi(s) + SiHCl3(g) → 1/4 Ir4Si5(s) + 3/4 SiCl4(g) + 1/2 H2(g)", "electronic energy, and free energy at 200, 300 and 400 °C with each gas at 1 bar, in eV": {"rev-vdW-DF2": [-0.13, -0.17, -0.18, -0.18], "r²SCAN+rVV10": [-0.14, -0.19, -0.2, -0.2], "optB88-vdW": [-0.1, -0.14, -0.15, -0.16], "RPBE": [-0.05, -0.1, -0.1, -0.11]}, "agreement": "The functionals agree on the sign at 300 °C, where they differ by up to 0.10 eV, or 63% of its mean size."}, "H2": "none"}, "decomposition_in_the_gas": {"method": "Single points in Gaussian bases in our DFT code, on PBE0-D3(BJ) structures, for the single steps that a search with the learned potential OrbMol-v2 found likeliest. Saddles have transition-state theory's rates, and bonds that break without one a ceiling, from rejoining at every collision. The rates are for 10 Pa of the vapour in 100 Pa of N2, and are forward ones alone, so less is lost where the products rejoin. Surfaces, chains and routes of several steps aren't counted, and can be far faster. Against 5 measured rates of silanes' and aluminium alkyls' eliminations at high pressure, the rates were off by a mean factor of 18.1 in ωB97M-V, 19.8 in PBE0-D3(BJ) and 86.0 in r²SCAN-D4. As free-energy barriers, in ωB97M-V, 8 differences between them of over 0.2 eV (0.68 on average) were 29% off, and 100% had the right sign. So ωB97M-V missed our pass mark (tenfold, with differences under 50% off and 85% right in sign). No transition metal's rate was checked, nor the slowing at low pressure. These rates aren't in the simulation.", "IrCl3": {"fastest_at_400_°C": "IrCl3 → IrCl2 + Cl", "doubts": ["These are the rates of the route through single IrCl3 alone, and neither the vapour's rate nor a ceiling on it: at 300 °C it's mostly oligomers, which may decompose far faster by themselves."], "log10 of the calculated channels' forward rate per second at 200, 300 and 400 °C": {"ωB97M-V": [-15.7, -9.8, -5.7], "PBE0-D3(BJ)": [-18.9, -12.3, -7.8], "r²SCAN-D4": [-21.4, -14.4, -9.6], "ωB97M(2)": [-20.6, -13.8, -9.1], "CCSD(T)": [-15.9, -9.9, -5.8]}, "notes_on_the_results": {"doubts": ["The splitting of Ir2Cl6 isn't counted as decomposition. In ωB97M-V, under 0.1% of the formula units in 10 Pa are single IrCl3 at 100 °C, and 43% at 400 °C. The total lacks their reactions with each other, and the oligomers' own channels."]}}, "SiHCl3": {"fastest_at_400_°C": "SiHCl3 → SiCl2 + HCl", "log10 of the calculated channels' forward rate per second at 200, 300 and 400 °C": {"ωB97M-V": [-18.0, -12.5, -8.6], "PBE0-D3(BJ)": [-16.2, -11.0, -7.4], "r²SCAN-D4": [-15.6, -10.5, -7.0], "ωB97M(2)": [-18.8, -13.1, -9.2], "CCSD(T)": [-18.4, -12.8, -8.9]}}, "H2": {"fastest_at_400_°C": "H2 → 2 H", "log10 of a ceiling on the calculated channels' forward rate per second at 200, 300 and 400 °C": {"ωB97M-V": [-39.8, -31.6, -25.8], "PBE0-D3(BJ)": [-38.0, -30.1, -24.5], "r²SCAN-D4": [-39.4, -31.3, -25.6], "ωB97M(2)": [-39.8, -31.6, -25.8], "CCSD(T)": [-40.2, -31.9, -26.1]}}}}, "simulated_growth": {"about": "Simulated every 25 °C. Growth is the metal's atoms a nm² in the last cycle, and counts from 0.15. It's unlimited, as in chemical vapour deposition, if it's over 30 or if a dose of the precursor by itself still deposits over a quarter as much after 200 to 1,900 s of it, on the shared steps, which lack any traps or routes that this cycle's add. That deposit may then still be changing, by tenfold or more. What one reactant deposits otherwise is named at about that share, and etching is a net loss of the metal. Such rates assume an endless supply of gas. Self-limited growth needn't be saturated, since the cycle may clear the residues that stop a reactant by itself. A window is where growth is self-limited, the metal's share of the deposit is within 9 at.% of the film's, the precursor doesn't go on depositing with its residues, and no foreign solid is named. One is named only if it's favoured at the end of every dose (in unlimited growth, of the precursor's), among the elements and the incomplete set of compounds, nearly all binary, that were calculated. The face also has to hold over one atom a nm² of each of its foreign elements, even if only in whole ligands, so a solid may be favoured within a window too. Of several, the one that gains most for each of its atoms is named, though another may be more stable. All four functionals put every checked deposition from a halide, a carbonyl or RuO4 too far uphill, by about half of its enthalpy's mean size, so a lack of growth, or etching, may be false even where they agree.", "doubt": "Any metal from the precursor by itself grows at this compound face's rates, though it would soon cover the face, so such growth may be false. In rev-vdW-DF2, if it is as volatile as IrI3, IrCl3's dose is over 10,000 times its vapour pressure at 50 to 600 °C, so it would probably just condense there. The model doesn't let it, so any growth there may be false. In rev-vdW-DF2 at 225 °C a dose converts or removes nearly all of the main solid in the one layer within reach, so with a deeper reach it might go on. Near or below the simulated amounts of Cl*, DFT's layers rebuild the face or react, so their saturation is unsure, and a real face may go on reacting.", "rev-vdW-DF2": {"outcomes": {"50 °C": "no growth of IrSi", "75 to 175 °C": "self-limited growth, off the film's composition", "200 °C": "unlimited growth, off the film's composition", "225 °C": "unlimited growth, off the film's composition; a dose converts or removes nearly all of the main solid within reach, so the amounts may depend on that assumed depth", "250 to 650 °C": "unlimited growth, off the film's composition"}, "°C": [100, 150, 200, 250, 300, 350, 400], "Ir in a cycle": [3.2, 4.8, 5.9, 23, 160, 920, 4200], "Si in a cycle": [0, 0, 0.57, 2.1, 3.2, 3.7, 4.0], "Ir from the precursor alone": [0, 0.066, 1.5, 20, 160, 920, 4200], "at_50_°C_where_the_cycles_give_no_growth": {"left_on_each_nm2": {"H*": 10, "Cl*": 10, "SiCl3*": 3.3}, "most_limiting_step": "Cl* + H* → HCl*, in the dose and purge of IrCl3. Its barrier on the bare face is 1.47 eV. Made ten times faster both ways, it raises the growth a few cycles later from 0.12 to 0.71, the most of 7 tried that pile up no residue. Over the last 20 of 200 more cycles the mean growth is 0.71 with that haste, and 0.12 without."}}, "r²SCAN+rVV10": {"outcomes": {"50 to 100 °C": "no growth of IrSi", "125 to 225 °C": "self-limited growth, off the film's composition", "250 to 650 °C": "unlimited growth, off the film's composition"}, "°C": [100, 150, 200, 250, 300, 350, 400], "Ir in a cycle": [0.079, 1.8, 4.8, 8.9, 38, 240, 1300], "Si in a cycle": [0, 0, 0, 0.25, 2.5, 3.5, 4.5], "Ir from the precursor alone": [0, 0.0057, 0.19, 3.3, 34, 240, 1300], "at_100_°C_where_the_cycles_give_no_growth": {"left_on_each_nm2": {"H*": 10, "Cl*": 10, "SiCl3*": 3.3}, "most_limiting_step": "Cl* + H* → HCl*, in the dose and purge of IrCl3. Its barrier on the bare face is 1.75 eV. Made ten times faster both ways, it raises the growth a few cycles later from 0.079 to 0.33, the most of 7 tried that pile up no residue. Over the last 20 of 200 more cycles the mean growth is 0.33 with that haste, and 0.079 without."}}, "optB88-vdW": {"outcomes": {"50 °C": "no growth of IrSi", "75 to 200 °C": "self-limited growth, off the film's composition", "225 to 650 °C": "unlimited growth, off the film's composition"}, "°C": [100, 150, 200, 250, 300, 350, 400], "Ir in a cycle": [2.3, 3.6, 3.7, 11, 70, 430, 2000], "Si in a cycle": [0, 0, 0.096, 1.5, 2.8, 3.4, 3.6], "Ir from the precursor alone": [0, 0.023, 0.52, 7.5, 67, 420, 2000], "at_50_°C_where_the_cycles_give_no_growth": {"left_on_each_nm2": {"H*": 10, "Cl*": 10, "SiCl3*": 3.3}, "most_limiting_step": "Cl* + H* → HCl*, in the dose and purge of IrCl3. Its barrier on the bare face is 1.43 eV. Made ten times faster both ways, it raises the growth a few cycles later from 0.066 to 0.38, the most of 7 tried that pile up no residue. Over the last 20 of 200 more cycles the mean growth is 0.38 with that haste, and 0.066 without."}}, "RPBE": {"outcomes": {"50 to 75 °C": "no growth of IrSi", "100 to 650 °C": "unlimited growth, off the film's composition"}, "°C": [100, 150, 200, 250, 300, 350, 400], "Ir in a cycle": [0.6, 12, 170, 1600, 9400, 38000, 84000], "Si in a cycle": [0, 0, 0.03, 0.085, 0.17, 0.018, 0], "Ir from the precursor alone": [0.39, 12, 170, 1600, 9400, 38000, 84000], "at_75_°C_where_the_cycles_give_no_growth": {"left_on_each_nm2": {"Cl*": 7.5, "SiCl3*": 3.3, "H*": 0.26}, "most_limiting_step": "H2* + Cl* → HCl* + H*, in the dose and purge of H2. Its barrier on the bare face is 1.05 eV. Made ten times faster both ways, it raises the growth a few cycles later from 0.13 to 0.53, the most of 10 tried that pile up no residue. Over the last 20 of 200 more cycles the mean growth is 0.53 with that haste, and 0.13 without."}}, "rev-vdW-DF2, if every adsorbate crowds every other": {"50 to 150 °C": "no growth of IrSi", "175 to 650 °C": "unlimited growth, off the film's composition"}, "rev-vdW-DF2, if a metal atom can join or leave the film with one halogen, as at a kink": {"50 °C": "no growth of IrSi", "75 to 175 °C": "self-limited growth, off the film's composition", "200 °C": "unlimited growth, off the film's composition", "225 °C": "unlimited growth, off the film's composition; a dose converts or removes nearly all of the main solid within reach, so the amounts may depend on that assumed depth", "250 to 650 °C": "unlimited growth, off the film's composition"}}, "one_simulated_cycle": {"about": "Cycle 22 of rev-vdW-DF2's simulation at 125 °C, on each nm². Only the largest amounts are given.", "doses": [{"dose": "IrCl3", "gases_given_off_less_taken_up": {"HCl(g)": 10, "[IrCl3]2(g)": -2.2, "Cl2(g)": 0.0074}, "left_after_its_purge": {"Cl*": 10, "SiCl3*": 3.3}, "change_in_solids": {"Ir(s)": 4.3}}, {"dose": "SiHCl3", "gases_given_off_less_taken_up": {}, "left_after_its_purge": {"Cl*": 10, "SiCl3*": 3.3}, "change_in_solids": {}}, {"dose": "H2", "gases_given_off_less_taken_up": {"H2(g)": -6.5, "HCl(g)": 2.8}, "left_after_its_purge": {"H*": 10, "Cl*": 7.6, "SiCl3*": 3.0, "SiCl2*": 0.29}, "change_in_solids": {}}]}, "simulated_window_up_to_400_°C": {"rev-vdW-DF2": "none", "r²SCAN+rVV10": "none", "optB88-vdW": "none", "RPBE": "none", "agreement": "No functional has one.", "rev-vdW-DF2, if every adsorbate crowds every other": "none", "rev-vdW-DF2, if a metal atom can join or leave the film with one halogen, as at a kink": "none", "self-limited growth, without the window's other conditions": {"rev-vdW-DF2": "75 to 175 °C", "r²SCAN+rVV10": "125 to 225 °C", "optB88-vdW": "75 to 200 °C", "RPBE": "none"}}}